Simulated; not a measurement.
{"formula": "Ca2Ag5Ga5", "space_group": "Pmmm", "property": "plasma frequency and Fermi velocity", "method": {"name": "r²SCAN", "program": "The DFT code and BoltzTraP2 26.3.1", "known_error": "In our tests on 28 metals, its plasma frequencies missed the measured ones by 13% in the median and were mostly too high, most of all in the magnets Fe and FeSn, at 1.7 and 2.6 times the measured."}, "notes": ["BoltzTraP2 interpolated the bands from 2716 irreducible k-points. The sums over the Fermi surface are at 300 K, without spin–orbit coupling. The plasma frequency is Drude's, unscreened. All electrons are taken to have one mean free path λ, which isn't calculated. Correlations that make electrons heavier are left out."], "structure": {"cell": {"a": 4.455, "b": 5.412, "c": 9.604}, "sites": [["Ca", "1a", 0, 0, 0], ["Ca", "1g", 0, 0.5, 0.5], ["Ag", "1d", 0.5, 0, 0.5], ["Ag", "2q", 0, 0, 0.321], ["Ag", "2r", 0, 0.5, 0.164], ["Ga", "1f", 0.5, 0.5, 0], ["Ga", "4v", 0.5, 0.253, 0.2531]], "relaxed_in": "r²SCAN", "starting_structure": "a calculated one from the Alexandria database"}, "values": {"plasma_frequency_eV": 5.49, "rms_fermi_velocity_1e5_m_per_s": 8.29, "resistivity_times_mean_free_path_1e-16_ohm_m2": 14.6, "lowest_plasma_frequency_eV": 4.81, "highest_plasma_frequency_eV": 6.13, "resistivity_times_mean_free_path_along_best_axis_1e-16_ohm_m2": 12.1, "resistivity_times_mean_free_path_along_worst_axis_1e-16_ohm_m2": 17.8}, "ground_state": {"method": "r²SCAN", "program": "dft", "energy_above_hull_meV_per_atom": 62, "magnetic_order": "none"}, "notes_on_the_results": {"notes": ["The plasma frequency is 6.13 eV along a, 5.44 along b and 4.81 along c, with a root mean square of 5.49. On their own k-mesh, these sums have 0.32 states per eV and atom at the Fermi level.", "The resistivity times λ is 12.1 × 10⁻¹⁶ Ω m² along a, 14.8 along b and 17.8 along c, with a harmonic mean of 14.6."]}, "run_times": {"this_property": ["r²SCAN single point with band energies, 11 runs (12 atoms, 180 k-points): from 10 s (bands at 72 k-points) to 36 s (bands at 905 k-points) on 16 vCPUs (AMD EPYC), summing to 4.2 min.", "BoltzTraP2, band interpolation and Boltzmann transport, 5 runs (12 atoms): from 11 s (8 bands, 72 irreducible k-points) to 52 s (9 bands, 2,716 irreducible k-points) on 4 vCPUs (Intel Xeon), summing to 1.9 min.", "Together these used 75 vCPU-minutes."]}}